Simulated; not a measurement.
{"formula": "YRu2RhB2", "space_group": "Cmmm", "property": "surface energy and work function", "of": {"face": "(0 0 1)", "termination": "half a plane of YB2, with Ru2Rh at 1.50 Å beneath it as cut"}, "method": {"name": "r²SCAN on a slab", "program": "dft", "known_error": "In our r²SCAN tests, work functions were 0.2 eV too low on average and up to 0.7 (37 faces of 16 crystals), and five elements' mean surface energies within 21% of measurement; compounds' are untested."}, "notes": ["The surface stress is rough: in our test on one face of a metal, it went from 0.8 to 1.9 N/m with the mesh and the thickness.", "The cut leaves half of one plane on each side, and a face that ends in a whole plane can have very different values.", "The cut breaks 15.4 Ru–B (2.17 Å), 15.4 Y–Ru (3.11 Å), 7.7 Rh–B (2.22 Å), 7.7 Ru–Ru (3.01 Å), 7.7 Y–B (3.21 Å), 7.7 Y–Rh (3.15 Å), 3.8 Rh–Rh (3.01 Å) and 3.8 Y–Y (3.01 Å) bonds per nm², for the two new faces together.", "The slab is bare and stoichiometric. A learned potential (PET-OMat) chose its cut and starting positions, from which r²SCAN relaxed it. A reconstruction may have been missed, and no other thickness was tried."], "structure": {"cell": {"a": 5.544, "b": 9.396, "c": 3.009}, "sites": [["Y", "2a", 0, 0, 0], ["Ru", "4f", 0.25, 0.25, 0.5], ["Rh", "2c", 0.5, 0, 0.5], ["B", "4i", 0, 0.3266, 0]], "relaxed_in": "r²SCAN", "starting_structure": "a calculated one, made by putting other elements into a structure from the Materials Project or the Crystallography Open Database and relaxing it with the learned potential PET-OMat", "slab": {"atoms": 60, "thickness_A": 15.0, "surface_cell": {"a": 5.45, "b": 9.55, "gamma": 91.1}}}, "values": {"surface_energy_J_per_m2": 2.59, "work_function_eV": 3.41, "tensile_surface_stress_averaged_over_directions_N_per_m": 0.3, "outer_atoms_move_out_from_slab_middle_A": {"B": -0.29, "Y": 0.03}}, "ground_state": {"method": "r²SCAN", "program": "dft", "energy_above_hull_meV_per_atom": 4, "magnetic_order": "none"}, "notes_on_the_results": {"notes": ["Another cut of this face gives 2.67 J/m², as the mean of its two sides."]}, "run_times": {"this_property": ["The learned potential PET-OMat, first guess at the structure, which DFT may not use (6 atoms): 13 s on 4 vCPUs (AMD EPYC).", "The learned potential PET-OMat, screening and relaxations of candidate slabs, 3 runs (at most 112 atoms): from 53 s (1 face) to 3.2 min (12 faces) on 16 vCPUs (AMD EPYC), summing to 5.3 min.", "r²SCAN relaxation in a fixed cell, 2 runs (18 atoms, 84 k-points, cell with vacuum, 6 steps): 60 s to 2.1 min each on 4 vCPUs (Intel Xeon 6975P-C).", "r²SCAN relaxation in a fixed cell, 2 runs (cell with vacuum): 47 s (30 atoms, 49 k-points, 6 steps) and 85 s (60 atoms, 28 k-points, 7 steps) on 16 vCPUs (Intel Xeon).", "r²SCAN single point, 5 runs: from 28 s (6 atoms, 2,520 k-points) to 3.9 min (18 atoms, 180 k-points, cell with vacuum) on 4 vCPUs (Intel Xeon), summing to 7.3 min.", "r²SCAN single point, 3 runs: from 31 s (12 atoms, 1,320 k-points) to 2.4 min (60 atoms, 60 k-points, cell with vacuum) on 16 vCPUs (Intel Xeon), summing to 3.6 min.", "Together these used 3.7 vCPU-hours.", "These runs were for 4 cuts of its faces together."]}}